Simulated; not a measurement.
{"formula": "Mg6ZnMnO8", "space_group": "P4/mmm", "property": "phonon spectrum", "method": {"name": "harmonic phonons by finite displacements in r²SCAN+U", "program": "The DFT code for the forces and phonopy 4.13 for the interpolation, with our own scripts for the force constants and sums", "known_error": "In our tests of r²SCAN on magnetic insulators, mostly with a U, the highest optical frequency at Γ, without any longitudinal shift, was typically 1% from the measured one and at worst 35% (17 crystals), and the entropy, which lacks the spins' part, up to 22% too low (4)."}, "notes": ["The force constants are from frozen waves at 6 distinct wavevectors, on a superlattice that is at least 8 Å across.", "The LO–TO splitting is from Born charges and ε∞ found by perturbation theory with PBEsol+U, on the crystal as relaxed in PBEsol+U, with a U of 3.9 eV on Mn, so the longitudinal modes and the highest frequency are less sure than the rest.", "The optical frequencies at Γ are without the shift of the longitudinal modes.", "On a superlattice under 10 Å across the displacements may be off by 5% or more, since it has few of the long waves on which they rest.", "The sums over the modes are given whether or not the crystal survives to each temperature, and leave out anharmonicity, thermal expansion and the spins' part.", "An instability between the calculated wavevectors could be missed, as could a weak one to a uniform strain.", "The Debye temperature is that of a Debye spectrum with the same mean frequency, and can lie far from the usual one, which rests on the sound waves.", "The dispersion's lines are in the reciprocal axes of the conventional cell, and run from Γ up to the wave that doubles the primitive cell. A point with * is interpolated, which is least sure for the lowest branches, and can make a real mode imaginary. At ζ = 0 the longitudinal modes have their shift for that direction. On a superlattice under 10 Å across, a low mode with * can be off by half or more, as one was in our test of HfVGe.", "The remaining notes are on the crystal's structure and ground state.", "In our tests on oxides of divalent Mn or Ni, the gap in r²SCAN with a U was mostly too narrow, by up to 1.8 eV.", "r²SCAN+U can choose the wrong magnetic order, or give one to a crystal that really has none."], "structure": {"cell": {"a": 4.256, "c": 8.495}, "sites": [["Mg", "1a", 0, 0, 0], ["Mg", "1b", 0, 0, 0.5], ["Mg", "4i", 0, 0.5, 0.247], ["Zn", "1c", 0.5, 0.5, 0], ["Mn", "1d", 0.5, 0.5, 0.5], ["O", "2e", 0, 0.5, 0.5], ["O", "2f", 0, 0.5, 0], ["O", "2g", 0, 0, 0.2499], ["O", "2h", 0.5, 0.5, 0.2441]], "relaxed_in": "r²SCAN+U (U = 1.7 eV on Mn)", "starting_structure": "a calculated one from the Materials Project"}, "values": {"has_imaginary_modes": false, "highest_frequency_cm-1": 657, "optical_frequencies_at_gamma_cm-1": [147, 147, 201, 201, 203, 206, 206, 232, 274, 274, 275, 302, 302, 308, 311, 327, 347, 347, 358, 358, 360, 373, 381, 381, 382, 382, 385, 385, 389, 403, 403, 427, 427, 433, 441, 445, 471, 471, 488, 488, 522, 527, 527, 565, 617], "highest_longitudinal_frequency_at_gamma_cm-1": 652, "frequencies_at_zone_boundary_cm-1": {"Z": [98, 98, 105, 105, 148, 161, 194, 194, 219, 219, 235, 240, 280, 280, 290, 290, 293, 306, 346, 346, 366, 366, 370, 375, 376, 376, 377, 377, 382, 400, 400, 401, 401, 422, 422, 437, 443, 443, 456, 456, 508, 508, 513, 519, 519, 545, 644, 657], "X": [145, 151, 179, 184, 192, 205, 206, 240, 244, 244, 301, 302, 302, 303, 303, 309, 314, 320, 322, 327, 332, 347, 354, 359, 361, 362, 375, 380, 380, 399, 402, 404, 406, 414, 415, 432, 447, 451, 471, 475, 483, 495, 540, 543, 556, 563, 595, 621], "R": [152, 168, 171, 177, 180, 202, 237, 242, 248, 254, 260, 260, 296, 308, 314, 319, 321, 326, 344, 346, 346, 348, 359, 360, 368, 370, 371, 378, 380, 383, 390, 393, 393, 404, 407, 420, 456, 458, 459, 493, 495, 504, 507, 525, 570, 573, 606, 623], "M": [167, 167, 182, 188, 207, 207, 242, 243, 252, 254, 254, 258, 260, 300, 300, 301, 316, 324, 326, 326, 326, 326, 329, 329, 332, 334, 339, 359, 359, 388, 394, 410, 425, 425, 437, 457, 469, 471, 471, 534, 539, 539, 544, 546, 546, 559, 582, 618], "A": [168, 168, 182, 184, 207, 207, 244, 248, 250, 250, 263, 263, 265, 265, 277, 277, 302, 328, 329, 329, 332, 332, 335, 346, 346, 355, 374, 374, 394, 395, 395, 415, 419, 419, 426, 426, 448, 448, 466, 469, 544, 544, 554, 554, 565, 567, 587, 620]}, "dispersion_cm-1": {"(ζ, 0, 0)": {"ζ = 0": [0, 0, 0, 147, 148, 201, 203, 205, 206, 206, 232, 274, 274, 275, 302, 303, 308, 311, 327, 347, 358, 358, 360, 373, 375, 381, 382, 382, 384, 385, 389, 403, 403, 427, 427, 433, 441, 445, 471, 471, 484, 488, 518, 522, 527, 565, 617, 651], "ζ = 1/4*": [100, 101, 145, 163, 172, 192, 209, 210, 233, 241, 245, 264, 284, 285, 298, 304, 317, 330, 347, 348, 351, 354, 354, 367, 372, 376, 383, 383, 388, 391, 393, 394, 403, 405, 418, 434, 443, 443, 458, 480, 504, 511, 512, 515, 528, 572, 612, 640], "ζ = 1/2": [145, 151, 179, 184, 192, 205, 206, 240, 244, 244, 301, 302, 302, 303, 303, 309, 314, 320, 322, 327, 332, 347, 354, 359, 361, 362, 375, 380, 380, 399, 402, 404, 406, 414, 415, 432, 447, 451, 471, 475, 483, 495, 540, 543, 556, 563, 595, 621]}, "(ζ, ζ, 0)": {"ζ = 0": [0, 0, 0, 147, 148, 201, 203, 205, 206, 206, 232, 274, 274, 275, 302, 303, 308, 311, 327, 347, 358, 358, 360, 373, 375, 381, 382, 382, 384, 385, 389, 403, 403, 427, 427, 433, 441, 445, 471, 471, 484, 488, 518, 522, 527, 565, 617, 651], "ζ = 1/4*": [115, 139, 163, 168, 195, 207, 221, 222, 230, 249, 253, 261, 266, 273, 289, 307, 330, 336, 343, 348, 354, 360, 363, 363, 366, 367, 374, 383, 386, 393, 394, 395, 399, 407, 420, 424, 440, 449, 452, 469, 501, 523, 525, 532, 534, 578, 610, 640], "ζ = 1/2": [167, 167, 182, 188, 207, 207, 242, 243, 252, 254, 254, 258, 260, 300, 300, 301, 316, 324, 326, 326, 326, 326, 329, 329, 332, 334, 339, 359, 359, 388, 394, 410, 425, 425, 437, 457, 469, 471, 471, 534, 539, 539, 544, 546, 546, 559, 582, 618]}, "(0, 0, ζ)": {"ζ = 0": [0, 0, 0, 147, 147, 201, 201, 206, 206, 206, 232, 274, 274, 275, 302, 302, 311, 311, 327, 347, 347, 358, 358, 373, 381, 381, 382, 382, 385, 385, 385, 403, 403, 427, 427, 433, 441, 445, 471, 471, 488, 488, 513, 527, 527, 564, 617, 652], "ζ = 1/4*": [54, 54, 80, 135, 135, 195, 195, 208, 214, 214, 219, 268, 276, 276, 281, 297, 297, 319, 346, 346, 350, 363, 363, 374, 375, 375, 382, 382, 385, 392, 392, 403, 403, 425, 425, 435, 442, 444, 462, 462, 498, 498, 513, 524, 524, 553, 632, 654], "ζ = 1/2": [98, 98, 105, 105, 148, 161, 194, 194, 219, 219, 235, 240, 280, 280, 290, 290, 293, 306, 346, 346, 366, 366, 370, 375, 376, 376, 377, 377, 382, 400, 400, 401, 401, 422, 422, 437, 443, 443, 456, 456, 508, 508, 513, 519, 519, 545, 644, 657]}}, "density_of_states": {"bin_width_cm-1": 40, "percent_of_modes": [0, 0, 1, 4, 6, 7, 9, 7, 15, 17, 11, 7, 5, 6, 3, 3, 1]}, "mean_frequency_cm-1": 361, "mean_frequency_by_element_cm-1": {"Mg": 330, "Zn": 189, "Mn": 229, "O": 422}, "debye_temperature_of_the_mean_frequency_K": 692, "widest_gap_cm-1": 0, "zero_point_energy_meV_per_atom": 67.1, "vibrational_free_energy_meV_per_atom": {"50 K": 67, "100 K": 66, "200 K": 61, "298 K": 48, "600 K": -28, "1000 K": -184}, "vibrational_entropy_J_per_K_mol_atoms": {"50 K": 0.3, "100 K": 2.2, "200 K": 9.1, "298 K": 16.0, "600 K": 31.1, "1000 K": 43.3}, "isochoric_heat_capacity_J_per_K_mol_atoms": {"50 K": 0.9, "100 K": 5.5, "200 K": 14.8, "298 K": 19.3, "600 K": 23.3, "1000 K": 24.3}, "isochoric_specific_heat_at_298_K_J_per_g_K": 0.782, "mean_on_site_force_constant_N_per_m": {"Mg": 170, "Zn": 162, "Mn": 197, "O": 178}, "rms_displacement_along_one_axis_at_298_K_Å": {"Mg": 0.067, "Zn": 0.067, "Mn": 0.063, "O": 0.066}, "rms_displacement_along_one_axis_at_0_K_Å": {"Mg": 0.048, "Zn": 0.039, "Mn": 0.039, "O": 0.052}, "rms_displacement_by_axis_at_298_K_Å": {"Mg": {"c": 0.066, "perpendicular to c": 0.067}, "Zn": {"c": 0.062, "perpendicular to c": 0.069}, "Mn": {"c": 0.065, "perpendicular to c": 0.061}, "O": {"c": 0.066, "perpendicular to c": 0.067}}}, "ground_state": {"method": "r²SCAN+U", "program": "dft", "energy_above_hull_meV_per_atom": 26, "magnetic_order": "antiferromagnetic"}, "notes_on_the_results": {"notes": ["The zone's boundary is listed only where a wave doubles the cell. The softest mode there has 50% of its kinetic energy on Zn, 28% on Mg and 22% on O, and moves the atoms mostly perpendicular to c. Zn moves furthest.", "The spectrum has no gap wider than 6 cm⁻¹.", "The forces are those of its calculated antiferromagnetic order at 0 K."]}, "run_times": {"this_property": ["r²SCAN+U single point, 49 runs (spin-polarised): from 11 s (32 atoms, 72 k-points) to 55 s (64 atoms, 36 k-points) on 16 vCPUs, summing to 25 min.", "PBEsol+U single point, 2 runs (32 atoms, spin-polarised): 14 s (36 k-points) and 31 s (108 k-points) on 4 vCPUs (AMD EPYC).", "PBEsol+U relaxation (32 atoms, 36 k-points, spin-polarised, 5 steps): 10 s on 16 vCPUs (AMD EPYC).", "PBEsol+U single point with band energies, 2 runs (32 atoms, 108 k-points, spin-polarised): 15 s (bands at 22 k-points) and 27 s (bands at 64 k-points) on 16 vCPUs (AMD EPYC).", "PBEsol+U DFPT permittivity and Born charges with their ground state (32 atoms, 64 k-points, further k-points of its own for the field's response, spin-polarised): 65 s on 16 vCPUs (AMD EPYC).", "phonopy, phonon spectrum and thermal properties from given force constants (16 atoms): 2 s on 4 vCPUs (AMD EPYC).", "phonopy, phonon density of states from given force constants (16 atoms): 2 s on 4 vCPUs (AMD EPYC).", "phonopy, phonon dispersion from given force constants (16 atoms): 1 s on 4 vCPUs (AMD EPYC).", "Together these used 7.2 vCPU-hours."]}}